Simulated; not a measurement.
{"formula": "YSnOS2", "space_group": "P4/nmm", "property": "band gap", "method": {"name": "HSE06, without phonons or spin–orbit coupling, but for the values that name the coupling", "program": "dft", "known_error": "In our tests HSE06 closed several narrow gaps, of up to 0.3 eV, and an optical one of 0.75 eV. A zero can also be false where the real crystal has a lower symmetry."}, "notes": ["The calculation keeps the crystal's symmetry, so it could miss a gap that needs orbitals or charges to order, or atoms to pair."], "values": {"band_gap_eV": 0.0, "band_gap_with_spin_orbit_eV": 0.0}, "structure": {"origin_choice": 2, "cell": {"a": 3.775, "c": 14.015}, "sites": [["Y", "2c", 0.25, 0.25, 0.0827], ["Sn", "2c", 0.25, 0.25, 0.6406], ["O", "2a", 0.75, 0.25, 0], ["S", "2c", 0.25, 0.25, 0.3972], ["S", "2c", 0.25, 0.25, 0.8126]], "relaxed_in": "r²SCAN+rVV10", "starting_structure": "a calculated one from the Alexandria database"}, "ground_state": {"method": "r²SCAN+rVV10", "program": "dft", "energy_above_hull_meV_per_atom": 73, "band_gap_eV": 0.0, "band_gap_with_spin_orbit_eV": 0.0, "magnetic_order": "none"}, "notes_on_the_results": {"notes": ["When HSE06 is made self-consistent with spin–orbit coupling, there is still no gap."]}, "run_times": {"this_property": ["HSE06 single point with band energies (10 atoms, 98 k-points, bands at 5 k-points): 22 s on 16 vCPUs (AMD EPYC).", "r²SCAN+SOC single point with band energies (10 atoms, 144 k-points, with a search for the band edges over many further k-points): 11 s on 16 vCPUs (AMD EPYC).", "HSE06+SOC single point with band energies (10 atoms, 98 k-points, bands at 3 k-points): 3.1 min on 16 vCPUs (AMD EPYC).", "r²SCAN single point, 2 runs (10 atoms): 6 s (50 k-points) and 26 s (486 k-points) on 4 vCPUs.", "r²SCAN single point with band energies (10 atoms, 256 k-points, bands at 130 k-points): 8 s on 16 vCPUs (AMD EPYC).", "Together these used 63 vCPU-minutes."]}}